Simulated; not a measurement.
{"formula": "AgGaCr2O8", "space_group": "P-3", "property": "relaxed structure and formation energy", "method": {"name": "r²SCAN", "program": "dft", "known_error": "On oxides and halides in our tests, it missed measured formation enthalpies by 0.07 eV per atom and volumes by 1% on average. Its competing phases and elements may have used any of our builds. Put on one zero, their energies agreed within 0.13 meV per atom in nine of ten, but about one magnetic run in fifty ended in another state."}, "notes": ["A learned potential took the relaxation's first steps, and DFT finished it. No distortion of lower symmetry was looked for, except any that an order of spins or orbitals brings, so the crystal may be unstable against one.", "The hull is built from a list of measured and predicted phases of these elements, in the same method. Most of those were relaxed by a learned potential and then loosely by DFT, which in a few left the potential's cell as it was.", "In our tests the cohesive energies of 22 transition metals missed by 0.4 eV per atom on average, and a compound carries its elements' errors in proportion.", "A label such as O1 counts that element's sites, in the structure's order.", "Our list of phases has no other structure of this formula, so none was compared.", "The gap in r²SCAN is typically 20 to 30% too narrow, by our tests."], "values": {"formation_energy_eV_per_atom": -1.607, "energy_above_hull_meV_per_atom": 22, "cohesive_energy_eV_per_atom": 4.56, "band_gap_eV": 1.91, "gap_is_direct": false, "least_direct_gap_eV": 1.95, "density_g_per_cm3": 4.23, "volume_Å3_per_atom": 13.41, "magnetic_order": "none", "dimensions_of_bonding": 3, "is_polar": false, "nearest_neighbours_Å": {"Cr–O": 1.58, "Ga–O": 1.95, "Ag–O": 2.52}, "neighbours": {"Ag": "6 O at 2.52 Å", "Ga": "6 O at 1.95 Å [GaO₆ octahedron, angles 87 to 93°]", "Cr": "4 O (1 at 1.58 and 3 at 1.66 Å) [CrO₄ tetrahedron]", "O1": "1 Cr at 1.58 Å", "O2": "1 Cr at 1.66 Å, 1 Ga at 1.95 Å (Cr–O–Ga 159°) and 1 Ag at 2.52 Å"}, "shortest_distances_of_other_pairs_Å": {"Ag–Ga": 3.18, "Ag–Cr": 3.45, "Ga–Cr": 3.55}, "lowest_mixture_of_other_formulas": [{"formula": "AgCr3O8", "space_group": "C2/m", "share_of_atoms": 0.5, "formation_energy_eV_per_atom": -1.752, "structure_is_from": "the Materials Project"}, {"formula": "Ag2Cr2O7", "space_group": "P-1", "share_of_atoms": 0.229, "formation_energy_eV_per_atom": -1.38, "structure_is_from": "the Materials Project"}, {"formula": "Ga2O3", "space_group": "C2/m", "share_of_atoms": 0.208, "formation_energy_eV_per_atom": -2.087, "structure_is_from": "the Materials Project"}, {"formula": "O2", "space_group": "C2/m", "share_of_atoms": 0.062, "formation_energy_eV_per_atom": -0.028, "structure_is_from": "the Materials Project"}], "energy_above_that_mixture_meV_per_atom": 22}, "structure": {"cell": {"a": 5.405, "c": 6.358}, "sites": [["Ag", "1a", 0, 0, 0], ["Ga", "1b", 0, 0, 0.5], ["Cr", "2d", "1/3", "2/3", 0.2324], ["O", "2d", "1/3", "2/3", 0.9832], ["O", "6g", 0.1434, 0.33, 0.3134]], "relaxed_in": "r²SCAN", "before_relaxation": {"source": "a calculated one from the Alexandria database", "space_group": "P-3", "cell": {"a": 5.505, "c": 6.507}, "sites": [["Ag", "1a", 0, 0, 0], ["Ga", "1b", 0, 0, 0.5], ["Cr", "2d", "1/3", "2/3", 0.2358], ["O", "2d", "1/3", "2/3", 0.9884], ["O", "6g", 0.1546, 0.3291, 0.3148]]}}, "notes_on_the_results": {"notes": ["Through its 6 O, Ag shares faces with 2 Ga, and corners with 6 Cr. Through its 6 O, Ga shares faces with 2 Ag, and corners with 6 Cr. Through its 4 O, Cr shares corners with 3 Ag and 3 Ga.", "The formation energy is relative to fcc Ag, α-Ga, antiferromagnetic bcc Cr and O₂ molecules.", "No moments survive from a start with parallel spins.", "The band gap is indirect, from M to a point near k = (0.42, −0.4, 0.4). The least direct gap lies at a point near k = (0.42, −0.4, 0.33). Here k is in the reciprocal axes of the conventional cell."]}, "run_times": {"relaxation_and_ground_state": ["The learned potential PET-OMat, first guess at the structure, which DFT may not use (12 atoms): 10 s on 4 vCPUs (AMD EPYC).", "r²SCAN single point (12 atoms, 72 k-points, spin-polarised): 12 s on 4 vCPUs (AMD EPYC).", "r²SCAN relaxation (12 atoms, 72 k-points, 19 steps): 39 s on 4 vCPUs (AMD EPYC).", "r²SCAN relaxation (12 atoms, 294 k-points, 2 steps): 7 s on 16 vCPUs (AMD EPYC).", "r²SCAN single point with band energies, 3 runs (12 atoms, 72 k-points): from 8 s (bands at 15 k-points) to 14 s (bands at 90 k-points) on 4 vCPUs (AMD EPYC), summing to 35 s.", "Together these used 8.3 vCPU-minutes."]}}